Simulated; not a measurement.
{"material": "amorphous Sn₆₄Zn₃₆ oxide", "nominal_atomic_percent": {"O": 62.12, "Sn": 24.24, "Zn": 13.64}, "how_its_cells_were_made": "The learned potential PET-MAD-S 1.6 cooled 6 melts of about 99 atoms (starting temperature 3200 to 4000 K) at 72 to 210 K/ps, with its pressure corrected to DFT's, to 45% of their starting temperature, and then to 300 K in a few ps. VASP, in r²SCAN+rVV10 without spin, then relaxed each glass's atoms and volume at 0 K. Springs kept the hot anions from pairing. So fast a quench leaves more disorder than a real glass has, and the composition may really crystallise or unmix.", "cells": 6, "density": {"method": "The volume that VASP's r²SCAN+rVV10 gave after the learned potential's quench.", "known_error": "It was 4% from the measured density (root mean square) in 45 oxide glasses and dense films.", "g_per_cm3": 6.34}, "thermal_conductivity": {"method": "Calculated by the harmonic theory of Allen and Feldman, in r²SCAN+rVV10 without spin, by our plane-wave PAW DFT code. That relaxed each cell's atoms again at its volume, to 0.003 eV/Å, and found its force constants by perturbation theory, at 500 eV and Γ. They were interpolated to 4×4×4 wavevectors, with the long-ranged forces of the Born charges. A mode's diffusivity sums its couplings to the others by the heat flux, and we gave that sum's delta function a Gaussian's standard deviation of 1 to 1.1 meV, which is four spacings of the lower half of the modes. The modes have Bose–Einstein statistics, and the structure is frozen at every temperature. Anharmonicity, the long free paths of sound waves, any electrons' heat and a film's interfaces are left out.", "known_error": "It usually reads low, and it failed its check on films. For about 55 bulk oxide glasses at room temperature, it gave a median 0.8 of the measured value, and 0.65 to 1.1 for eight in ten. About a quarter of those were measured as diffusivities, which we multiplied by our own heat capacities. For 19 oxide and nitride films the median was 0.8 too, but that range was 0.5 to 1.6, and it predicted the changes between one laboratory's films no better than assuming none. In–Zn and In–Ga–Zn oxides read 0.45 to 0.75, and no oxide of Hf or Zr could be checked. Other temperatures are nearly unchecked, and the cold values can be much lower still, as Si₃N₄'s was at 100 K.", "numerical_tests": "In tests on three to fourteen oxide cells each, other k-points, a higher cutoff or HSE06 moved the value at 300 K by under 2%. Twice the atoms moved Al₂O₃'s by 2%, and SiO₂'s by −1 ± 8%. VASP's force constants, with our own sum, agreed within 3% in two cells.", "at_300_k_w_per_m_k": 0.812, "its_standard_error_over_the_cells": 0.02, "by_cell_at_300_k_w_per_m_k": {"1": 0.807, "2": 0.848, "3": 0.846, "4": 0.838, "5": 0.757, "6": 0.775}, "thermal_diffusivity_at_300_k_mm2_per_s": 0.318, "by_temperature_w_per_m_k": {"100 K": 0.447, "150 K": 0.592, "200 K": 0.693, "250 K": 0.763, "300 K": 0.812, "400 K": 0.872, "500 K": 0.905, "600 K": 0.924}}, "minimum_thermal_conductivity": {"method": "Cahill and Pohl's formula, for comparison, with the speeds of sound from Voigt's averages of VASP's r²SCAN+rVV10 elastic constants. For those a learned potential proposed how the ions follow a strain.", "known_error": "For about 75 oxides and nitrides, the value at 300 K was a median 1.0 times the measured one, and 0.7 to 1.6 for eight in ten. Such cells' Young's moduli average about a fifth under the measured ones, so the speeds are probably a tenth low.", "longitudinal_and_transverse_speeds_km_per_s": [5.2, 2.63], "at_300_k_w_per_m_k": 0.96, "at_high_temperature_w_per_m_k": 1.1}, "thermodynamics": {"method": "Our harmonic sums over the same r²SCAN+rVV10 modes of our DFT code, at constant volume.", "known_error": "They weren't checked against measurements. They leave out anharmonicity, expansion, the glass transition and the configurational entropy.", "heat_capacity_j_per_g_k": {"100 K": 0.175, "150 K": 0.257, "200 K": 0.32, "250 K": 0.368, "300 K": 0.402, "400 K": 0.446, "500 K": 0.47, "600 K": 0.485}, "vibrational_entropy_at_300_k_j_per_k_and_mole_of_atoms": 20.7, "zero_point_energy_mev_per_atom": 65.6}, "vibrations": {"method": "Our sums over the same harmonic r²SCAN+rVV10 modes and Allen–Feldman diffusivities of our DFT code, with the cells pooled. A participation ratio is 1 where all atoms share a mode's energy equally.", "known_error": "They weren't checked against measurements. In four cells of various glasses, VASP's wavenumbers agreed within about 5 cm⁻¹ (root mean square). So small a cell describes the lowest band poorly, and overstates a localised mode's participation ratio.", "columns": ["per cent of the modes", "their mean diffusivity in mm²/s", "per cent of the conductivity at 300 K", "their mean participation ratio at Γ", "per cent of the infrared intensity at Γ, by the Born charges of every cell"], "by_wavenumber_per_cm": {"0 to 50": [1.6, 0.921, 5.9, 0.18, 0.2], "50 to 100": [8.1, 0.481, 15.8, 0.27, 1.1], "100 to 150": [11.1, 0.409, 18.1, 0.31, 2.1], "150 to 200": [9.9, 0.393, 15.0, 0.38, 4.1], "200 to 250": [9.3, 0.32, 11.1, 0.4, 7.0], "250 to 300": [8.2, 0.241, 7.0, 0.39, 7.5], "300 to 350": [6.1, 0.202, 4.1, 0.31, 9.6], "350 to 400": [5.4, 0.184, 3.1, 0.23, 10.3], "400 to 450": [5.9, 0.233, 4.0, 0.25, 11.6], "450 to 500": [6.3, 0.255, 4.3, 0.26, 11.9], "500 to 550": [6.4, 0.243, 3.9, 0.26, 10.8], "550 to 600": [5.8, 0.235, 3.0, 0.24, 8.5], "600 to 650": [5.1, 0.214, 2.2, 0.2, 6.2], "650 to 700": [4.8, 0.18, 1.6, 0.16, 4.0], "700 to 750": [3.6, 0.109, 0.6, 0.1, 3.2], "750 to 800": [2.0, 0.052, 0.2, 0.06, 1.6], "800 to 850": [0.4, 0.01, 0.0, 0.03, 0.2], "850 to 900": [0.1, 0.001, 0.0, 0.02, 0.1]}}, "dielectric_response": {"method": "Perturbation theory in r²SCAN+rVV10 by our DFT code, on a shifted 2×2×2 mesh, with the ions' part from the harmonic modes at Γ. One soft mode can dominate that part in a cell, so these are medians over every cell.", "known_error": "These weren't themselves checked against measurements. In 356 oxide cells both constants were a median 2% above those of a method in VASP, whose static constant erred by about 25% against measured oxides. That one was 1.6 to 1.8 times too high for five of nine films with much La or Zr, and only 0.4 to 0.6 of the four highest measured constants, those of Nb₂O₅, SrTa₂O₆, LaLuO₃ and a bismuth borate.", "electronic_dielectric_constant": 4.29, "static_dielectric_constant": 15.0, "mean_born_charges_e": {"O": -2.06, "Sn": 4.05, "Zn": 2.22}}, "notes_on_the_results": {"remarks": ["1 of the 6 melts showed Bragg peaks at first, and ended amorphous only when cooled again, faster."]}, "run_times": ["r²SCAN+rVV10 relaxation, perturbation theory with a field and Allen–Feldman sums in our DFT code, 6 runs (98 to 100 atoms): 506 to 672 s each on 16 vCPUs (AMD EPYC)."]}